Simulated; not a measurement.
{"formula": "Rh9Ir2Pd", "space_group": "P4/mmm", "property": "electric field gradients and quadrupole couplings", "method": {"name": "r²SCAN", "program": "our DFT code", "known_error": "In our tests on 74 crystals, 83 quadrupole couplings of various elements lay typically 10% from the measured ones, and within 25% four times in five, though small ones can be far off."}, "notes": ["The gradients are for atoms at rest. Vzz is the tensor's principal value of largest size. A coupling is the size of eQVzz/h, for the isotope's tabulated quadrupole moment Q (Stone, IAEA, INDC(NDS)-0833, 2021). A site's number counts its element's sites in the structure's order. The gradients are calculated with harder PAW data than usual, which can change the gradients at elements other than Ir by about a tenth.", "Spin–orbit coupling is left out, which can move the gradients at and beside Ir. In our tests it moved some heavy elements' by next to nothing, and Bi's in Bi₂Se₃ by over half.", "The gradient at Pd is what is left of large parts that cancel. In our repeats of gradients over 0.3 × 10²¹ V/m² that passed our other checks, our DFT code's and VASP's sizes differed by over a quarter at 3 of 36 sites of Pd and 12 of 55 of Pt.", "The gradient at Ir is less sure than the known error says. In our repeats of gradients over 0.3 × 10²¹ V/m² that passed our other checks, our DFT code's and VASP's sizes differed by over a quarter at 17 of 48 sites of Ni and 12 of 44 of Ir, against 4% of all others."], "caution": "Some of these results are doubtful; see the notes after them.", "structure": {"cell": {"a": 3.813, "c": 11.462}, "sites": [["Rh", "1a", 0, 0, 0], ["Rh", "2e", 0, 0.5, 0.5], ["Rh", "2g", 0, 0, 0.3352], ["Rh", "4i", 0, 0.5, 0.1702], ["Ir", "2h", 0.5, 0.5, 0.3311], ["Pd", "1c", 0.5, 0.5, 0]], "relaxed_in": "r²SCAN", "starting_structure": "a calculated one from the Alexandria database"}, "values": {"sites": {"Rh1": {"Vzz_1e21_V_per_m2": 0.5, "asymmetry": 0.0}, "Rh2": {"Vzz_1e21_V_per_m2": -0.4, "asymmetry": 0.66}, "Rh3": {"Vzz_1e21_V_per_m2": null}, "Rh4": {"Vzz_1e21_V_per_m2": null}, "Pd": {"Vzz_1e21_V_per_m2": -0.34, "asymmetry": 0.0, "isotope": "105Pd", "quadrupole_coupling_size_MHz": 5.48, "highest_NQR_line_MHz": 1.64}}}, "ground_state": {"method": "r²SCAN", "program": "our DFT code", "energy_above_hull_meV_per_atom": 26, "magnetic_order": "none"}, "notes_on_the_results": {"notes": ["In 10²¹ V/m², Vzz comes out as −0.02 (asymmetry 0.00) at Rh3 and −0.11 (asymmetry 0.02) at Rh4. That isn't given as a value, since it changes much with the k-points.", "At Ir, a coarser mesh of k-points changes the gradient by 24%.", "By Löwdin's projections, Ir's d orbitals hold 7.80 electrons, and dxy + dx²−y² − (dxz + dyz)/2 − dz² is 0.00, with z along the axis of Vzz. These counts move charge from anions to cations, so they compare only between sites with like neighbours, and to about 0.03 electron. A positive imbalance makes Vzz more positive, but uneven p orbitals, which aren't counted, often outweigh it.", "At Rh1, Rh2 and Pd, a coarser mesh of k-points may change the gradient by up to a quarter, or by 0.04 × 10²¹ V/m² where it is small."]}, "run_times": {"this_property": ["Our DFT code, r²SCAN single point with electric field gradients (12 atoms, 1,152 k-points, 800 eV cutoff): 48 s on 16 vCPUs (AMD EPYC).", "Our DFT code, r²SCAN single point with electric field gradients (12 atoms, 486 k-points, 800 eV cutoff): 1.9 min on 4 vCPUs (Intel Xeon).", "Our DFT code, r²SCAN single point (12 atoms, 486 k-points): 56 s on 4 vCPUs (Intel Xeon).", "Together these used 24 vCPU-minutes."]}}